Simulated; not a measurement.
{"formula": "RbRhNpSe3", "space_group": "P2_1/m", "property": "magnetic ground state among collinear orders", "method": {"name": "r²SCAN+rVV10", "program": "dft", "known_error": "On compounds of Ce, Yb and the actinides in our tests, it told rightly whether a magnet has a net moment or is an antiferromagnet in 29 of 41, and gave moments to 30 of 43 that have no magnetic order."}, "notes": ["The moments are spins alone, and a site's is that within a sphere whose radius is about 0.4 of its atom's shortest bond.", "A label such as Se1 counts that element's sites, in the structure's order.", "The values with spin–orbit coupling rest on a further run, with no atom moved and the spins started along c. All the others leave it out. A small change in an actinide's spin doesn't show that the coupling matters little.", "A partly filled 5f shell has several states in r²SCAN, and a calculation can end in one that is up to 0.1 eV per atom above the lowest, with another gap and another ranking of the magnetic orders.", "The moments on neptunium are the spins alone, without the orbital moment, which opposes the spin and is usually as large or larger. The real moments on neptunium, and their order, may be quite different, or they may vanish.", "The fillings of the 5f orbitals in these states weren't compared, so some of the difference between them may not be a coupling of the spins.", "r²SCAN puts the filled 5f levels of neptunium too high and the empty ones too low, which can close a gap.", "r²SCAN+rVV10 can give a metal moments that are too large, or that the real one lacks, and can choose the wrong order."], "caution": "Some of these results are doubtful; see the notes after them.", "structure": {"cell": {"a": 9.258, "b": 4.117, "c": 9.633, "beta": 108.52}, "sites": [["Rb", "2e", 0.1988, 0.25, 0.2391], ["Rh", "2e", 0.0803, 0.25, 0.5886], ["Np", "2e", 0.6773, 0.25, 0.1535], ["Se", "2e", 0.1171, 0.25, 0.8607], ["Se", "2e", 0.5419, 0.25, 0.8388], ["Se", "2e", 0.8043, 0.25, 0.4659]], "relaxed_in": "r²SCAN+rVV10", "starting_structure": "a calculated one from the Alexandria database"}, "values": {"magnetic_order": "antiferromagnetic", "kind_of_order_is_decided_in_this_method": true, "net_moment_μB_per_formula_unit": 0.0, "site_moments_μB": {"Rh": [0.45, -0.45], "Np": [3.4, -3.4], "Se1": [0.11, -0.11], "Se2": [0.09, -0.09], "Se3": [0.09, -0.09]}, "with_spin_orbit": {"sizes_of_spin_moments_μB": {"Rh": 0.39, "Np": 3.21}}, "without_it_on_the_same_k_points": {"sizes_of_spin_moments_μB": {"Rh": 0.43, "Np": 3.4}}, "list_of_orders": [{"order": "spins opposed in all of the Rh–Rh pairs at 2.78 Å, none of the Np–Np pairs at 4.21 Å and all of the Np–Rh pairs at 7.51 Å", "energy_meV_per_magnetic_atom": -25}, {"order": "the ground state's order (spins opposed in all of the Rh–Rh pairs at 2.78 Å, none of the Np–Np pairs at 4.21 Å and none of the Np–Rh pairs at 7.51 Å)", "energy_meV_per_magnetic_atom": -25}, {"order": "spins opposed in all of the Rh–Rh pairs at 2.78 Å, all of the Np–Np pairs at 4.21 Å and none of the Np–Rh pairs at 7.51 Å", "energy_meV_per_magnetic_atom": -7.4}, {"order": "parallel spins (0.1 μB on Rh)", "energy_meV_per_magnetic_atom": 0}]}, "ground_state": {"method": "r²SCAN+rVV10", "program": "dft", "energy_above_hull_meV_per_atom": 103}, "notes_on_the_results": {"notes": ["By their coarse meshes of k-points, the list's energies can be several meV off.", "Spins are parallel out to 7.18 Å, and opposed in all of the Np–Np pairs at 7.69 Å and in all at 7.74 Å. The spins form (100) layers 3.1 to 5.7 Å apart, two up and two down.", "This is the lowest state found from nine collinear starts. The list's distances and energies, per Np, are from rougher runs with fewer k-points, on the structure relaxed from parallel spins. With the two compared states relaxed and with the full k-points, this state lies 37 meV per Np below parallel spins. The list leaves out further states, from −6.3 up."]}}